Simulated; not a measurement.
{"formula": "Sr6MgIn5", "space_group": "Immm", "property": "relaxed structure and formation energy", "method": {"name": "r²SCAN", "program": "dft", "known_error": "On alloys and other crystals with few anions or none in our tests, it missed measured formation enthalpies by 0.05 eV per atom and volumes by 1.5% on average. Its competing phases and elements may have used any of our builds. Put on one zero, their energies agreed within 0.13 meV per atom in nine of ten, but about one magnetic run in fifty ended in another state."}, "notes": ["A learned potential took the relaxation's first steps, and DFT finished it. No distortion of lower symmetry was looked for, except any that an order of spins or orbitals brings, so the crystal may be unstable against one.", "The hull is built from a list of measured and predicted phases of these elements, in the same method. Most of those were relaxed by a learned potential and then loosely by DFT, which in a few left the potential's cell as it was.", "The states at the Fermi level are averaged over about 0.1 eV.", "A label such as Sr1 counts that element's sites, in the structure's order.", "The formation energy is relative to fcc Sr (ferromagnetic in r²SCAN, unlike the real metal; the moments lower that metal by about 8 meV per Sr atom), hcp Mg and tetragonal In.", "Our list of phases has no other structure of this formula, so none was compared."], "caution": "Some of these results are doubtful; see the notes after them.", "structure": {"cell": {"a": 5.741, "b": 8.199, "c": 17.214}, "sites": [["Sr", "4g", 0, 0.2564, 0], ["Sr", "8l", 0, 0.2472, 0.3306], ["Mg", "2b", 0, 0.5, 0.5], ["In", "2c", 0.5, 0.5, 0], ["In", "4i", 0, 0, 0.1603], ["In", "4j", 0.5, 0, 0.334]], "relaxed_in": "r²SCAN", "before_relaxation": {"source": "a calculated one from the Alexandria database", "space_group": "Immm", "cell": {"a": 5.731, "b": 8.298, "c": 17.193}, "sites": [["Sr", "4g", 0, 0.255, 0], ["Sr", "8l", 0, 0.2481, 0.3313], ["Mg", "2b", 0, 0.5, 0.5], ["In", "2c", 0.5, 0.5, 0], ["In", "4i", 0, 0, 0.1619], ["In", "4j", 0.5, 0, 0.3336]]}}, "values": {"formation_energy_eV_per_atom": -0.47, "energy_above_hull_meV_per_atom": 26, "cohesive_energy_eV_per_atom": 2.51, "band_gap_eV": 0.0, "states_at_fermi_level_per_eV_per_atom": 0.49, "unenhanced_sommerfeld_coefficient_mJ_per_K2_per_mol_of_atoms": 1.15, "density_g_per_cm3": 4.61, "volume_Å3_per_atom": 33.76, "magnetic_order": "ferrimagnetic", "kind_of_order_is_decided_in_this_method": false, "net_moment_μB_per_formula_unit": 0.0, "dimensions_of_bonding": 3, "is_polar": false, "nearest_neighbours_Å": {"Sr–In": 3.47, "Sr–Mg": 3.56}, "neighbours": {"Sr1": "6 In (2 at 3.47, 2 at 3.49 and 2 at 3.50 Å), 2 Mg at 3.56 Å and 6 Sr (1 at 3.99, 4 at 4.09 and 1 at 4.21 Å)", "Sr2": "7 In at 3.51 to 3.56 Å, 1 Mg at 3.58 Å and 6 Sr at 3.99 to 4.15 Å", "Mg": "8 Sr (4 at 3.56 and 4 at 3.58 Å)", "In1": "8 Sr (4 at 3.50 and 4 at 3.55 Å)", "In2": "8 Sr (2 at 3.47, 4 at 3.54 and 2 at 3.56 Å)", "In3": "8 Sr (2 at 3.49 and 6 at 3.51 Å) [cube]"}, "shortest_distances_of_other_pairs_Å": {"Mg–In": 3.98}, "lowest_mixture_of_other_formulas": [{"formula": "Sr3In2", "space_group": "C2/c", "share_of_atoms": 0.417, "formation_energy_eV_per_atom": -0.484, "structure_is_by_analogy": true}, {"formula": "SrIn", "space_group": "Fdd2", "share_of_atoms": 0.333, "formation_energy_eV_per_atom": -0.564, "structure_is_from": "the Materials Project"}, {"formula": "SrMgIn", "space_group": "P4/nmm", "share_of_atoms": 0.25, "formation_energy_eV_per_atom": -0.428, "structure_is_by_analogy": true}], "energy_above_that_mixture_meV_per_atom": 26}, "notes_on_the_results": {"notes": ["Its moments are too faint for the states to be ranked, so the kind of order isn't decided.", "The relaxed crystal is itself among the listed phases, one from Alexandria.", "DFT often gives a metal weak moments that the real one lacks, so this one's may not be real."]}, "run_times": {"relaxation_and_ground_state": ["The learned potential PET-MAD, first guess at the structure, which DFT may not use (12 atoms): 18 s on 4 vCPUs (AMD EPYC).", "r²SCAN single point, 5 runs (12 atoms): from 13 s (72 k-points, light settings) to 39 s (24 k-points, spin-polarised) on 4 vCPUs (AMD EPYC), summing to 2.4 min.", "r²SCAN single point (12 atoms, 240 k-points, spin-polarised): 52 s on 16 vCPUs (AMD EPYC).", "r²SCAN relaxation (12 atoms, 120 k-points, spin-polarised, 4 steps): 31 s on 16 vCPUs (AMD EPYC).", "r²SCAN single point with band energies (12 atoms, 240 k-points, bands at 116 k-points, spin-polarised): 44 s on 16 vCPUs (AMD EPYC).", "Together these used 45 vCPU-minutes."]}}